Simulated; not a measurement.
{"formula": "Ag2CuAlTe4", "space_group": "I-4", "property": "plasma frequency and Fermi velocity", "method": {"name": "r²SCAN+rVV10", "program": "The DFT code and BoltzTraP2 26.3.1", "known_error": "In our tests on 28 metals, its plasma frequencies missed the measured ones by 13% in the median and were mostly too high, most of all in the magnets Fe and FeSn, at 1.7 and 2.6 times the measured."}, "notes": ["BoltzTraP2 interpolated the bands from 146 irreducible k-points. The sums over the Fermi surface are at 300 K, without spin–orbit coupling. The plasma frequency is Drude's, unscreened. All electrons are taken to have one mean free path λ, which isn't calculated. Correlations that make electrons heavier are left out."], "caution": "The crystal's structure or ground state is in some doubt; see the notes after the results.", "structure": {"cell": {"a": 6.19, "c": 12.008}, "sites": [["Ag", "2a", 0, 0, 0], ["Ag", "2c", 0, 0.5, 0.25], ["Cu", "2b", 0, 0, 0.5], ["Al", "2d", 0, 0.5, 0.75], ["Te", "8g", 0.2284, 0.2438, 0.622]], "relaxed_in": "r²SCAN+rVV10", "starting_structure": "a calculated one from the Alexandria database"}, "values": {"plasma_frequency_eV": 3.13, "rms_fermi_velocity_1e5_m_per_s": 3.65, "resistivity_times_mean_free_path_1e-16_ohm_m2": 21.0, "lowest_plasma_frequency_eV": 3.12, "highest_plasma_frequency_eV": 3.14, "resistivity_times_mean_free_path_along_best_axis_1e-16_ohm_m2": 20.1, "resistivity_times_mean_free_path_along_worst_axis_1e-16_ohm_m2": 23.2}, "ground_state": {"method": "r²SCAN+rVV10", "program": "dft", "energy_above_hull_meV_per_atom": 63, "magnetic_order": "none"}, "notes_on_the_results": {"notes": ["The plasma frequency is 3.14 eV in the ab plane and 3.12 along c, with a root mean square of 3.13. On their own k-mesh, these sums have 0.81 states per eV and atom at the Fermi level.", "The resistivity times λ is 20.1 × 10⁻¹⁶ Ω m² in the ab plane and 23.2 along c, with a harmonic mean of 21.0.", "The remaining notes are on the crystal's structure and ground state.", "Spin–orbit coupling takes the ground state's density of states at the Fermi level from 0.77 to 0.61 per eV per atom. So large a change may come from a sharp peak, and is then unreliable."]}, "run_times": {"this_property": ["r²SCAN+rVV10 single point with band energies, 3 runs (8 atoms, 200 k-points): from 12 s (bands at 67 k-points) to 34 s (bands at 320 k-points) on 16 vCPUs (AMD EPYC), summing to 60 s.", "BoltzTraP2, band interpolation and Boltzmann transport, 2 runs (8 atoms, 4 bands): 4 s (67 irreducible k-points) and 4 s (146 irreducible k-points) on 4 vCPUs (AMD EPYC).", "Together these used 17 vCPU-minutes."]}}